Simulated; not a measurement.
{"formula": "MnRh5", "space_group": "Amm2", "property": "altermagnetism and spin splitting", "method": {"name": "r²SCAN", "program": "dft", "known_error": "Its classing of a given order agreed with a second analysis for all 137 antiferromagnets in our tests, so it is as sure as the calculated order and structure."}, "notes": ["The remaining notes are on the crystal's structure and ground state.", "r²SCAN can give a metal moments that are too large, or that the real one lacks, and can choose the wrong order."], "caution": "The crystal's structure or ground state is in some doubt; see the notes after the results.", "values": {"is_altermagnet": false, "largest_spin_moment_within_a_sphere_μB": 3.66}, "structure": {"cell": {"a": 4.331, "b": 2.715, "c": 14.003}, "sites": [["Mn", "2a", 0, 0, 0], ["Rh", "2a", 0, 0, 0.3349], ["Rh", "2a", 0, 0, 0.6642], ["Rh", "2b", 0.5, 0, 0.1119], ["Rh", "2b", 0.5, 0, 0.4462], ["Rh", "2b", 0.5, 0, 0.7794]], "relaxed_in": "r²SCAN", "starting_structure": "a calculated one from the Alexandria database"}, "ground_state": {"method": "r²SCAN", "program": "dft", "energy_above_hull_meV_per_atom": 53, "magnetic_order": "antiferromagnetic"}, "notes_on_the_results": {"notes": ["In the calculated order, spins are opposed in all of the Mn–Mn pairs at 2.72 Å. The real crystal's pattern can be another.", "It isn't an altermagnet, since a translation takes one spin's atoms to the other's, which makes the two spins' bands the same at every k-point. None of the orders that were searched is one.", "The remaining notes are on the crystal's structure and ground state.", "Another structure of this formula, one from Alexandria in space group Cmmm, lies 34 meV per atom below the crystal."]}}